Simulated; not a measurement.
{"formula": "Na2VOF5", "space_group": "P1", "property": "relaxed structure and formation energy", "method": {"name": "r²SCAN", "program": "dft", "known_error": "On oxides and halides in our tests, it missed measured formation enthalpies by 0.07 eV per atom and volumes by 1% on average. Its competing phases and elements may have used any of our builds. Put on one zero, their energies agreed within 0.13 meV per atom in nine of ten, but about one magnetic run in fifty ended in another state."}, "notes": ["A learned potential took the relaxation's first steps, and DFT finished it. No distortion of lower symmetry was looked for, except any that an order of spins or orbitals brings, so the crystal may be unstable against one.", "The hull is built from a list of measured and predicted phases of these elements, in the same method. Most of those were relaxed by a learned potential and then loosely by DFT, which in a few left the potential's cell as it was.", "In our tests the cohesive energies of 22 transition metals missed by 0.4 eV per atom on average, and a compound carries its elements' errors in proportion.", "A label such as Na1 counts that element's sites, in the structure's order.", "The formation energy is relative to bcc Na, bcc V, O₂ molecules and F₂ molecules.", "Our list of phases has no other structure of this formula, so none was compared.", "In a chromate or an alkali metal's vanadate, the gap in r²SCAN can be too wide, as four were by 15 to 23% in our tests."], "values": {"formation_energy_eV_per_atom": -2.963, "energy_above_hull_meV_per_atom": 23, "cohesive_energy_eV_per_atom": 4.53, "band_gap_eV": 3.3, "gap_is_direct": true, "least_direct_gap_eV": 3.3, "density_g_per_cm3": 2.47, "volume_Å3_per_atom": 15.54, "magnetic_order": "none", "dimensions_of_bonding": 3, "is_polar": true, "nearest_neighbours_Å": {"V–O": 1.6, "V–F": 1.82, "Na–F": 2.19}, "neighbours": {"Na1 and Na2": "5 F at 2.19 to 2.47 Å and 1 O at 2.32 to 2.47 Å", "V": "1 O at 1.60 Å and 5 F (1 at 1.82, 3 at 1.84 and 1 at 1.99 Å) [VOF₅ octahedron, uneven bonds, angles 82 to 96°]", "O": "1 V at 1.60 Å and 2 Na at 2.32 and 2.47 Å", "F1, F2, F3, F4 and F5": "1 V at 1.82 to 1.99 Å and 2 Na at 2.19 to 2.47 Å"}, "shortest_distances_of_other_pairs_Å": {"Na–V": 3.25, "Na–Na": 3.48}, "lowest_mixture_of_other_formulas": [{"formula": "NaVOF4", "space_group": "P2_1/c", "share_of_atoms": 0.778, "formation_energy_eV_per_atom": -2.996, "structure_is_by_analogy": true}, {"formula": "NaF", "space_group": "Fm-3m", "share_of_atoms": 0.222, "formation_energy_eV_per_atom": -2.951, "structure_is_from": "the Materials Project"}], "energy_above_that_mixture_meV_per_atom": 23}, "structure": {"cell": {"a": 5.455, "b": 5.549, "c": 5.69, "alpha": 104.49, "beta": 109.62, "gamma": 109.36}, "sites": [["Na", "1a", 0, 0, 0], ["Na", "1a", 0.02, 0.607, 0.432], ["V", "1a", 0.5196, 0.8109, 0.2372], ["O", "1a", 0.7391, 0.8513, 0.5312], ["F", "1a", 0.232, 0.4696, 0.161], ["F", "1a", 0.2415, 0.7682, 0.8789], ["F", "1a", 0.317, 0.9721, 0.3623], ["F", "1a", 0.6686, 0.6381, 0.0478], ["F", "1a", 0.7541, 0.1411, 0.2424]], "relaxed_in": "r²SCAN", "before_relaxation": {"source": "a calculated one from the Alexandria database", "space_group": "P1", "cell": {"a": 5.646, "b": 5.724, "c": 5.81, "alpha": 105.36, "beta": 110.65, "gamma": 110.54}, "sites": [["Na", "1a", 0, 0, 0], ["Na", "1a", 0.0135, 0.618, 0.4178], ["V", "1a", 0.5161, 0.8159, 0.2294], ["O", "1a", 0.7448, 0.8602, 0.5279], ["F", "1a", 0.2186, 0.4715, 0.1452], ["F", "1a", 0.2322, 0.7692, 0.871], ["F", "1a", 0.3287, 0.9815, 0.3646], ["F", "1a", 0.6523, 0.6388, 0.0327], ["F", "1a", 0.7598, 0.1481, 0.2432]]}}, "notes_on_the_results": {"notes": ["Through its 1 O and 5 F, each Na shares edges with 3 Na and 2 V, and corners with 2 V. Through its 1 O and 5 F, V shares edges with 4 Na, and corners with 4 Na.", "No moments survive from a start with parallel spins.", "The band gap is direct, at Γ. The conduction bands are as low at the zone-boundary point k = (0, 0, 0.5), to within 0.01 eV. Here k is in the reciprocal axes of the conventional cell."]}, "run_times": {"relaxation_and_ground_state": ["The learned potential PET-OMat, first guess at the structure, which DFT may not use (9 atoms): 13 s on 4 vCPUs (Intel Xeon).", "r²SCAN single point (9 atoms, 4×4×4 k-mesh, spin-polarised): 29 s on 4 vCPUs (Intel Xeon).", "r²SCAN single point (9 atoms, 294 k-points): 11 s on 16 vCPUs (Intel Xeon).", "r²SCAN relaxation (9 atoms, 4×4×4 k-mesh, 7 steps): 13 s on 16 vCPUs (Intel Xeon).", "r²SCAN single point with band energies (9 atoms, 80 k-points, bands at 258 k-points): 11 s on 16 vCPUs (Intel Xeon).", "r²SCAN single point with band energies (9 atoms, 80 k-points, bands at 37 k-points): 15 s on 4 vCPUs (Intel Xeon).", "Together these used 13 vCPU-minutes."]}}